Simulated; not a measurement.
{"formula": "Zr6CN", "space_group": "P-31c", "property": "surface energy and work function", "of": {"face": "(0 0 0 1)", "terminations": ["N, with 3 Zr at 1.31 Å beneath it as cut", "3 Zr, with C at 1.34 Å beneath it as cut"]}, "method": {"name": "r²SCAN on a slab", "program": "dft", "known_error": "In our r²SCAN tests, work functions were 0.2 eV too low on average and up to 0.7 (37 faces of 16 crystals), and five elements' mean surface energies within 21% of measurement; compounds' are untested."}, "notes": ["The surface stress is rough: in our test on one face of a metal, it went from 0.8 to 1.9 N/m with the mesh and the thickness.", "The cut breaks 31.8 Zr–Zr (3.21 to 3.30 Å) and 10.6 Zr–N (2.27 Å) bonds per nm², for the two new faces together.", "The slab's two sides differ, so its energy and stress are their means, and any pair of numbers is in the order of the terminations.", "The slab is bare and stoichiometric. A learned potential (PET-OMat) chose its cut and starting positions, from which r²SCAN relaxed it, with its middle held. A reconstruction may have been missed, and no other thickness was tried."], "structure": {"cell": {"a": 5.715, "c": 10.59}, "sites": [["Zr", "12i", 0.0152, 0.3325, 0.1236], ["C", "2c", "1/3", "2/3", 0.25], ["N", "2b", 0, 0, 0]], "relaxed_in": "r²SCAN", "starting_structure": "a calculated one from the Alexandria database", "slab": {"atoms": 16, "thickness_A": 10.6, "surface_cell": {"a": 5.72, "b": 5.72, "gamma": 120.0}}}, "values": {"mean_surface_energy_J_per_m2": 2.03, "work_function_eV": [4.19, 4.21], "mean_tensile_surface_stress_averaged_over_directions_N_per_m": 1.1, "outer_atoms_move_out_from_slab_middle_A": [{"N": -0.48}, {"Zr": -0.07}]}, "ground_state": {"method": "r²SCAN", "program": "dft", "energy_above_hull_meV_per_atom": 67, "magnetic_order": "none"}, "notes_on_the_results": {"notes": ["Another cut of this face gives 2.03 J/m²."]}, "run_times": {"this_property": ["The learned potential PET-OMat, first guess at the structure, which DFT may not use (16 atoms): 7 s on 4 vCPUs (AMD EPYC).", "The learned potential PET-OMat, screening and relaxations of candidate slabs, 3 runs (at most 112 atoms): from 40 s (1 face) to 4.6 min (14 faces) on 16 vCPUs, summing to 6.2 min.", "r²SCAN relaxation in a fixed cell, 6 runs (cell with vacuum): from 15 s (16 atoms, 49 k-points, 5 steps) to 3.6 min (80 atoms, 12 k-points, 9 steps) on 16 vCPUs (AMD EPYC), summing to 11 min.", "r²SCAN single point, 10 runs: from 10 s (16 atoms, 100 k-points, cell with vacuum) to 3.4 min (80 atoms, 30 k-points, cell with vacuum) on 16 vCPUs (AMD EPYC), summing to 16 min.", "Together these used 8.8 vCPU-hours.", "These runs were for 6 cuts of its faces together."]}}